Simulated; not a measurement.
{"formula": "Ba2ZnN", "space_group": "Pnma", "property": "Bader charges", "method": {"name": "r²SCAN+rVV10, with Bader's analysis of the density", "program": "our DFT code", "known_error": "In our tests on over 100 crystals, our DFT code's and VASP's mean charges of an element differed by 0.01 e in the median, and by about 0.3 e at most, in perchlorates, where our DFT code's match a calculation with all the electrons."}, "notes": ["Sites are numbered by element in the order of the structure's list, and are given only where an element's atoms differ by 0.05 e or more.", "A Bader charge is not an oxidation state: in a salt it's usually smaller, and in an alloy it also counts how the atoms share the space.", "Our own script averages the atoms' charges, and gives any maximum of the density on a bond between two like atoms of a non-metal or metalloid to those atoms.", "Electrons between the atoms, as in an electride, count as an atom's unless the density has a maximum there."], "values": {"mean_charges_e": {"Ba": 1.18, "Zn": -0.66, "N": -1.7}, "charges_of_unlike_sites_e": {"Ba1": 1.14, "Ba2": 1.21}, "mean_basin_volumes_Å3": {"Ba": 30.6, "Zn": 36.1, "N": 18.1}}, "structure": {"cell": {"a": 7.773, "b": 5.537, "c": 10.737}, "sites": [["Ba", "4c", 0.0402, 0.25, 0.2018], ["Ba", "4c", 0.1353, 0.25, 0.5816], ["Zn", "4c", 0.2112, 0.25, 0.9151], ["N", "4c", 0.3344, 0.25, 0.0701]], "relaxed_in": "r²SCAN+rVV10", "starting_structure": "a calculated one from the Alexandria database"}, "ground_state": {"method": "r²SCAN+rVV10", "program": "our DFT code", "energy_above_hull_meV_per_atom": 85, "magnetic_order": "none"}, "run_times": {"this_property": ["Our DFT code, r²SCAN+rVV10 single point with Bader charges (16 atoms, 210 k-points): 18 s on 16 vCPUs (AMD EPYC)."]}}